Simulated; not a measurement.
{"formula": "Na3YBi2Te6", "space_group": "C2/m", "property": "Bader charges", "method": {"name": "r²SCAN+rVV10, with Bader's analysis of the density", "program": "our DFT code", "known_error": "In our tests on over 100 crystals, our DFT code's and VASP's mean charges of an element differed by 0.01 e in the median, and by about 0.3 e at most, in perchlorates, where our DFT code's match a calculation with all the electrons."}, "notes": ["A Bader charge is not an oxidation state: in a salt it's usually smaller, and in an alloy it also counts how the atoms share the space.", "Our own script averages the atoms' charges, and gives any maximum of the density on a bond between two like atoms of a non-metal or metalloid to those atoms.", "The values leave out spin–orbit coupling.", "The remaining notes are on the crystal's structure and ground state.", "Without spin–orbit coupling, the gap in r²SCAN+rVV10 of a compound of Pb, Bi or Po can be far wider than the real one, as it is in PbTe and Bi₂Te₃.", "With spin–orbit coupling a gap in r²SCAN+rVV10 is usually too narrow, so it needn't be nearer the real one than the gap without."], "structure": {"cell": {"a": 7.706, "b": 13.35, "c": 7.884, "beta": 108.99}, "sites": [["Na", "2a", 0, 0, 0], ["Na", "4g", 0, 0.3279, 0], ["Y", "2d", 0, 0.5, 0.5], ["Bi", "4h", 0, 0.1659, 0.5], ["Te", "4i", 0.2504, 0, 0.7399], ["Te", "8j", 0.2436, 0.3352, 0.7374]], "relaxed_in": "r²SCAN+rVV10", "starting_structure": "a calculated one from the Alexandria database"}, "values": {"mean_charges_e": {"Na": 0.85, "Y": 1.88, "Bi": 0.9, "Te": -1.04}, "mean_basin_volumes_Å3": {"Na": 10.3, "Y": 16.6, "Bi": 26.0, "Te": 47.4}}, "ground_state": {"method": "r²SCAN+rVV10", "program": "our DFT code", "energy_above_hull_meV_per_atom": 5, "magnetic_order": "none"}, "run_times": {"this_property": ["Our DFT code, r²SCAN+rVV10 single point with Bader charges (12 atoms, 108 k-points): 19 s on 16 vCPUs (Intel Xeon)."]}}